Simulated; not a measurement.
{"formula": "Ba2LaNbO6", "space_group": "Pn-3", "property": "effective masses", "method": {"name": "r²SCAN without spin–orbit coupling or phonons, as the bare bands' conductivity masses, averaged over each edge's carriers at 300 K", "program": "The DFT code and BoltzTraP2 26.3.1", "known_error": "We have no test on bands as narrow as its holes', whose masses depend strongly on the functional, and whose real carriers often hop as small polarons, while in our tests the electrons' masses of 12 semiconductors were 8% off HSE06's."}, "notes": ["The distance to the next band is the least at one k-point, among the states within 0.1 eV of the edge.", "The remaining notes are on the crystal's structure and ground state.", "In a wide-gap oxide of Ti, V, Nb, Ta, Mo or W, the gap in r²SCAN is typically 0 to 15% below the measured edge of absorption, by our tests."], "caution": "The crystal's structure or ground state is in some doubt; see the notes after the results.", "structure": {"origin_choice": 2, "cell": {"a": 8.67}, "sites": [["Ba", "2a", 0.25, 0.25, 0.25], ["Ba", "6d", 0.25, 0.75, 0.75], ["La", "4b", 0, 0, 0], ["Nb", "4c", 0.5, 0.5, 0.5], ["O", "24h", 0.0238, 0.527, 0.772]], "relaxed_in": "r²SCAN", "starting_structure": "a calculated one from the Materials Project"}, "values": {"electron_mass_mₑ": 1.0, "electron_density_of_states_mass_mₑ": 1.6, "effective_density_of_conduction_states_at_300_K_per_cm3": 4.9e+19, "conduction_bottom_at": "Γ", "distance_to_the_next_conduction_band_eV": 0.0, "hole_mass_mₑ": 4.1, "hole_density_of_states_mass_mₑ": 9.9, "effective_density_of_valence_states_at_300_K_per_cm3": 7.8e+20, "valence_top_at": "Γ", "distance_to_the_next_valence_band_eV": 0.0}, "ground_state": {"method": "r²SCAN", "program": "dft", "energy_above_hull_meV_per_atom": 12, "magnetic_order": "none"}, "notes_on_the_results": {"notes": ["Three bands meet at the valence top, to within 5 meV.", "The remaining notes are on the crystal's structure and ground state.", "The crystal lies 12 meV per atom above another structure of this formula, a measured one (COD 1528503) in space group C2/m."]}, "run_times": {"this_property": ["r²SCAN single point with band energies, 6 runs (40 atoms, 3×3×3 k-mesh): from 10 s (bands at 11 k-points) to 1.8 min (bands at 320 k-points) on 16 vCPUs (Intel Xeon), summing to 5.5 min.", "r²SCAN single point with band energies (40 atoms, 3×3×3 k-mesh, bands at 1 k-point): 18 s on 4 vCPUs (Intel Xeon).", "BoltzTraP2, band interpolation and Boltzmann transport (40 atoms, 24 bands, 331 irreducible k-points): 9 s on 4 vCPUs (AMD EPYC).", "Together these used 90 vCPU-minutes."]}}